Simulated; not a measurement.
{"series": "Non-metal atoms through graphene with a divacancy rebuilt as three pentagons and three heptagons", "what_changes": "the atom", "about": "These values are gathered from the members' own records, and the series may have further members that aren't given here. A pair of members is compared in the methods that have both. The methods disagree on it if two put it in opposite orders, each by more than any stated margin, and it's otherwise too close to tell if one is within that margin. Signs are counted likewise. A percentage is null where the mean size is within the margin. Agreement between methods doesn't show that they're right.", "quantities": [{"quantity": "the barrier for one neutral atom to pass through, from where it lands on the upper face (0 where it falls into the opening; a low one can hide a deep trap, as it leaves out the energy to get away), in eV", "methods_and_checks": ["Plane-wave PAW DFT in VASP 6.6.1, on a neutral, free-standing sheet. r²SCAN+rVV10 (in TaS₂ and NbS₂, rev-vdW-DF2) relaxed the minima and paths, which the learned potential PET-MAD-S 1.6 proposed, and the other functionals are single points at its structures. Energies are static, with no zero-point terms. This kind missed its only measured barrier: r²SCAN+rVV10 gives 4.2 eV for H through flat graphene, four times the 1.0 eV that one lab infers for it (Sun et al., arXiv:1912.09220), perhaps of another process. H's binding to graphene is within 3% of a value inferred from its lifetime on graphite, and Si's bond in graphene's vacancy within 4% of its imaged length. Six of seven observed sites or moments are right. The exception is H on h-BN, which is seen on B in a thin film, and here rests unbonded. Nothing is checked for the chalcogenides, or for a barrier at a defect. The search can miss a lower path or minimum. Two random cases that were searched again, harder and from another seed, gave the same within 1 meV, which is too few to say how often. The cell's size is still untested for atoms. The other functionals are at the main one's lattice constant, so part of their spread is strain. In graphene and h-BN, RPBE gains about 0.8 eV for each Å by which the sheet's bonds lengthen in all, which can be most of a low barrier, and rev-vdW-DF2 a third of that. "], "members": [{"member": "H", "r²SCAN+rVV10": 2.67, "HSE06+D3(BJ)": 2.87, "rev-vdW-DF2": 2.72, "RPBE+D3(0)": 2.81}, {"member": "C", "note": "In r²SCAN+rVV10 the top lies 4.1 eV under the free atom, so the barrier and any rate are only those of moving between two bound sites, and not of getting free. In r²SCAN+rVV10 the opening holds the atom 3.5 eV more tightly than the perfect sheet's face does, so getting away costs more than passing. The guest is one of the sheet's own elements, so it can fill an empty site, or change places with one of the sheet's atoms. Only its own passage was searched, and such an exchange may be far easier, so no rate is given. The finer k-mesh moved r²SCAN+rVV10's barrier by 0.07 eV (19%), so it probably depends on the cell's size too. At the top the sheet's bonds are 0.35 Å shorter in all than at the landing. By a fit across our cases, that alone raises RPBE+D3(0)'s value by about 0.3 eV, as the sheet isn't at its own lattice constant, so the spread here isn't that of the fully relaxed methods.", "r²SCAN+rVV10": 0.36, "HSE06+D3(BJ)": 0.27, "rev-vdW-DF2": 0.53, "RPBE+D3(0)": 0.71}, {"member": "N", "note": "In r²SCAN+rVV10 the top lies 3.6 eV under the free atom, so the barrier and any rate are only those of moving between two bound sites, and not of getting free. In r²SCAN+rVV10 the opening holds the atom 3.3 eV more tightly than the perfect sheet's face does, so getting away costs more than passing. At the top the sheet's bonds are 0.24 Å shorter in all than at the landing. By a fit across our cases, that alone raises RPBE+D3(0)'s value by about 0.2 eV, as the sheet isn't at its own lattice constant, so the spread here isn't that of the fully relaxed methods.", "r²SCAN+rVV10": 0.16, "HSE06+D3(BJ)": 0.07, "rev-vdW-DF2": 0.26, "RPBE+D3(0)": 0.4}, {"member": "O", "note": "A trap lies on the path, out of which the atom has to climb about 1.2 eV in r²SCAN+rVV10, more than the barrier from above. The highest hop stays outside the sheet, on one face, so the crossing itself is easier than the barrier. In r²SCAN+rVV10 the top lies 2.6 eV under the free atom, so the barrier and any rate are only those of moving between two bound sites, and not of getting free. In r²SCAN+rVV10 the opening holds the atom 2.0 eV more tightly than the perfect sheet's face does, so getting away costs more than passing. At the top the sheet's bonds are 0.08 Å longer in all than at the landing. By a fit across our cases, that alone lowers RPBE+D3(0)'s value by about 0.1 eV, as the sheet isn't at its own lattice constant, so the spread here isn't that of the fully relaxed methods.", "r²SCAN+rVV10": 0.33, "HSE06+D3(BJ)": 0.51, "rev-vdW-DF2": 0.23, "RPBE+D3(0)": 0.18}, {"member": "F", "note": "In r²SCAN+rVV10 the top lies 1.3 eV over the free atom, so a landed atom leaves the sheet more easily than it passes, unless leaving has as high a barrier, which wasn't calculated.", "r²SCAN+rVV10": 4.29, "HSE06+D3(BJ)": 4.29, "rev-vdW-DF2": 4.48, "RPBE+D3(0)": 4.9}, {"member": "Si", "r²SCAN+rVV10": 3.16, "HSE06+D3(BJ)": 3.54, "rev-vdW-DF2": 3.15, "RPBE+D3(0)": 3.13}, {"member": "S", "note": "In r²SCAN+rVV10 the top lies 2.1 eV over the free atom, so a landed atom leaves the sheet more easily than it passes, unless leaving has as high a barrier, which wasn't calculated. In r²SCAN+rVV10 the cell's moment is 0 μB at the upper landing and 2 at the top, so the barrier assumes that the spin changes freely on the way.", "r²SCAN+rVV10": 3.86, "HSE06+D3(BJ)": 4.07, "rev-vdW-DF2": 4.02, "RPBE+D3(0)": 4.12}, {"member": "Cl", "note": "In r²SCAN+rVV10 the top lies 6.1 eV over the free atom, so a landed atom leaves the sheet more easily than it passes, unless leaving has as high a barrier, which wasn't calculated.", "r²SCAN+rVV10": 7.79, "HSE06+D3(BJ)": 7.69, "rev-vdW-DF2": 7.81, "RPBE+D3(0)": 8.35}, {"member": "Se", "note": "In r²SCAN+rVV10 the top lies 3.3 eV over the free atom, so a landed atom leaves the sheet more easily than it passes, unless leaving has as high a barrier, which wasn't calculated.", "r²SCAN+rVV10": 4.65, "HSE06+D3(BJ)": 4.56, "rev-vdW-DF2": 4.8, "RPBE+D3(0)": 4.9}, {"member": "Br", "note": "In r²SCAN+rVV10 the top lies 7.4 eV over the free atom, so a landed atom leaves the sheet more easily than it passes, unless leaving has as high a barrier, which wasn't calculated.", "r²SCAN+rVV10": 8.67, "HSE06+D3(BJ)": 8.79, "rev-vdW-DF2": 8.53, "RPBE+D3(0)": 8.7}], "agreement": {"margin": 0.1, "all methods": {"on_each_member's_sign": {"agree": 9, "disagree": 0, "too_close_to_tell": 1}, "on_each_pair's_order": {"agree": 42, "disagree": 2, "too_close_to_tell": 1}}, "HSE06+D3(BJ) against r²SCAN+rVV10": {"on_each_member's_sign": {"agree": 9, "disagree": 0, "too_close_to_tell": 1}, "on_each_pair's_order": {"agree": 44, "disagree": 0, "too_close_to_tell": 1}, "mean_difference": 0.072, "mean_absolute_difference_as_percent_of_the_mean_size": 4.1, "mean_absolute_difference_in_changes_between_members_as_percent_of_their_mean_size": 5.6}, "rev-vdW-DF2 against r²SCAN+rVV10": {"on_each_member's_sign": {"agree": 10, "disagree": 0}, "on_each_pair's_order": {"agree": 43, "disagree": 0, "too_close_to_tell": 2}, "mean_difference": 0.059, "mean_absolute_difference_as_percent_of_the_mean_size": 3.0, "mean_absolute_difference_in_changes_between_members_as_percent_of_their_mean_size": 3.9}, "RPBE+D3(0) against r²SCAN+rVV10": {"on_each_member's_sign": {"agree": 10, "disagree": 0}, "on_each_pair's_order": {"agree": 42, "disagree": 1, "too_close_to_tell": 2}, "mean_difference": 0.226, "mean_absolute_difference_as_percent_of_the_mean_size": 7.3, "mean_absolute_difference_in_changes_between_members_as_percent_of_their_mean_size": 8.3}}}, {"quantity": "the atom's binding energy in the deepest minimum that was found at the opening with the sheet's atoms in their places, from the free atom (positive where it binds), in eV", "methods_and_checks": ["Plane-wave PAW DFT in VASP 6.6.1, on a neutral, free-standing sheet. r²SCAN+rVV10 (in TaS₂ and NbS₂, rev-vdW-DF2) relaxed the minima and paths, which the learned potential PET-MAD-S 1.6 proposed, and the other functionals are single points at its structures. Energies are static, with no zero-point terms. This kind missed its only measured barrier: r²SCAN+rVV10 gives 4.2 eV for H through flat graphene, four times the 1.0 eV that one lab infers for it (Sun et al., arXiv:1912.09220), perhaps of another process. H's binding to graphene is within 3% of a value inferred from its lifetime on graphite, and Si's bond in graphene's vacancy within 4% of its imaged length. Six of seven observed sites or moments are right. The exception is H on h-BN, which is seen on B in a thin film, and here rests unbonded. Nothing is checked for the chalcogenides, or for a barrier at a defect. The search can miss a lower path or minimum. Two random cases that were searched again, harder and from another seed, gave the same within 1 meV, which is too few to say how often. The cell's size is still untested for atoms. The other functionals are at the main one's lattice constant, so part of their spread is strain. In graphene and h-BN, RPBE gains about 0.8 eV for each Å by which the sheet's bonds lengthen in all, which can be most of a low barrier, and rev-vdW-DF2 a third of that. "], "members": [{"member": "H", "r²SCAN+rVV10": 2.65, "HSE06+D3(BJ)": 2.76, "rev-vdW-DF2": 2.65, "RPBE+D3(0)": 2.49}, {"member": "C", "note": "The finer k-mesh moved r²SCAN+rVV10's barrier by 0.07 eV (19%), so it probably depends on the cell's size too.", "r²SCAN+rVV10": 4.45, "HSE06+D3(BJ)": 4.56, "rev-vdW-DF2": 4.36, "RPBE+D3(0)": 3.93}, {"member": "N", "r²SCAN+rVV10": 3.72, "HSE06+D3(BJ)": 3.96, "rev-vdW-DF2": 3.92, "RPBE+D3(0)": 3.43}, {"member": "O", "r²SCAN+rVV10": 3.83, "HSE06+D3(BJ)": 3.84, "rev-vdW-DF2": 3.95, "RPBE+D3(0)": 3.33}, {"member": "F", "r²SCAN+rVV10": 2.94, "HSE06+D3(BJ)": 2.91, "rev-vdW-DF2": 3.15, "RPBE+D3(0)": 2.78}, {"member": "Si", "r²SCAN+rVV10": 3.19, "HSE06+D3(BJ)": 3.4, "rev-vdW-DF2": 3.14, "RPBE+D3(0)": 2.74}, {"member": "S", "r²SCAN+rVV10": 1.79, "HSE06+D3(BJ)": 1.92, "rev-vdW-DF2": 1.93, "RPBE+D3(0)": 1.65}, {"member": "Cl", "r²SCAN+rVV10": 1.68, "HSE06+D3(BJ)": 1.76, "rev-vdW-DF2": 1.76, "RPBE+D3(0)": 1.53}, {"member": "Se", "r²SCAN+rVV10": 1.37, "HSE06+D3(BJ)": 1.33, "rev-vdW-DF2": 1.56, "RPBE+D3(0)": 1.25}, {"member": "Br", "r²SCAN+rVV10": 1.31, "HSE06+D3(BJ)": 1.36, "rev-vdW-DF2": 1.37, "RPBE+D3(0)": 1.15}], "agreement": {"margin": 0.1, "all methods": {"on_each_member's_sign": {"agree": 10, "disagree": 0}, "on_each_pair's_order": {"agree": 42, "disagree": 1, "too_close_to_tell": 2}}, "HSE06+D3(BJ) against r²SCAN+rVV10": {"on_each_member's_sign": {"agree": 10, "disagree": 0}, "on_each_pair's_order": {"agree": 43, "disagree": 1, "too_close_to_tell": 1}, "mean_difference": 0.087, "mean_absolute_difference_as_percent_of_the_mean_size": 3.8, "mean_absolute_difference_in_changes_between_members_as_percent_of_their_mean_size": 8.3}, "rev-vdW-DF2 against r²SCAN+rVV10": {"on_each_member's_sign": {"agree": 10, "disagree": 0}, "on_each_pair's_order": {"agree": 42, "disagree": 0, "too_close_to_tell": 3}, "mean_difference": 0.086, "mean_absolute_difference_as_percent_of_the_mean_size": 4.2, "mean_absolute_difference_in_changes_between_members_as_percent_of_their_mean_size": 9.4}, "RPBE+D3(0) against r²SCAN+rVV10": {"on_each_member's_sign": {"agree": 10, "disagree": 0}, "on_each_pair's_order": {"agree": 42, "disagree": 0, "too_close_to_tell": 3}, "mean_difference": -0.265, "mean_absolute_difference_as_percent_of_the_mean_size": 9.8, "mean_absolute_difference_in_changes_between_members_as_percent_of_their_mean_size": 13.3}}}]}